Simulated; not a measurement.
{"formula": "MgAgGa4", "space_group": "F-43m", "property": "relaxed structure and formation energy", "method": {"name": "r²SCAN", "program": "dft", "known_error": "On alloys and other crystals with few anions or none in our tests, it missed measured formation enthalpies by 0.05 eV per atom and volumes by 1.5% on average. Its competing phases and elements may have used any of our builds. Put on one zero, their energies agreed within 0.13 meV per atom in nine of ten, but about one magnetic run in fifty ended in another state."}, "notes": ["A learned potential took the relaxation's first steps, and DFT finished it. No distortion of lower symmetry was looked for, except any that an order of spins or orbitals brings, so the crystal may be unstable against one.", "The hull is built from a list of measured and predicted phases of these elements, in the same method. Most of those were relaxed by a learned potential and then loosely by DFT, which in a few left the potential's cell as it was.", "In our tests the cohesive energies of 22 transition metals missed by 0.4 eV per atom on average, and a compound carries its elements' errors in proportion.", "The states at the Fermi level are averaged over about 0.1 eV.", "The formation energy is relative to hcp Mg, fcc Ag and α-Ga.", "Our list of phases has no other structure of this formula, so none was compared."], "structure": {"cell": {"a": 7.62}, "sites": [["Mg", "4a", 0, 0, 0], ["Ag", "4c", 0.25, 0.25, 0.25], ["Ga", "16e", 0.625, 0.625, 0.625]], "relaxed_in": "r²SCAN", "before_relaxation": {"source": "a calculated one from the Alexandria database", "space_group": "F-43m", "cell": {"a": 7.712}, "sites": [["Mg", "4a", 0, 0, 0], ["Ag", "4c", 0.25, 0.25, 0.25], ["Ga", "16e", 0.6249, 0.6249, 0.6249]]}}, "values": {"formation_energy_eV_per_atom": 0.103, "energy_above_hull_meV_per_atom": 186, "cohesive_energy_eV_per_atom": 2.55, "band_gap_eV": 0.0, "states_at_fermi_level_per_eV_per_atom": 0.33, "unenhanced_sommerfeld_coefficient_mJ_per_K2_per_mol_of_atoms": 0.78, "density_g_per_cm3": 6.17, "volume_Å3_per_atom": 18.43, "magnetic_order": "none", "dimensions_of_bonding": 3, "is_polar": false, "nearest_neighbours_Å": {"Ga–Ga": 2.69, "Ag–Ga": 3.16, "Mg–Ga": 3.16}, "neighbours": {"Mg": "12 Ga at 3.16 Å and 4 Ag at 3.30 Å", "Ag": "12 Ga at 3.16 Å and 4 Mg at 3.30 Å", "Ga": "6 Ga at 2.69 Å, 3 Ag at 3.16 Å and 3 Mg at 3.16 Å [icosahedron]"}, "lowest_mixture_of_other_formulas": [{"formula": "Mg2Ga5", "space_group": "I4/mmm", "share_of_atoms": 0.583, "formation_energy_eV_per_atom": -0.137, "structure_is_from": "the Materials Project"}, {"formula": "Ag3Ga", "space_group": "R3", "share_of_atoms": 0.222, "formation_energy_eV_per_atom": -0.014, "structure_is_by_analogy": true}, {"formula": "Ga", "share_of_atoms": 0.194}], "energy_above_that_mixture_meV_per_atom": 186}, "notes_on_the_results": {"notes": ["No moments survive from a start with parallel spins."]}, "run_times": {"relaxation_and_ground_state": ["The learned potential PET-MAD, first guess at the structure, which DFT may not use (6 atoms): 10 s on 4 vCPUs (AMD EPYC).", "r²SCAN single point, 4 runs (6 atoms): from 6 s (7×7×7 k-mesh, light settings) to 10 s (5×5×5 k-mesh, spin-polarised) on 4 vCPUs (Intel Xeon), summing to 32 s.", "r²SCAN relaxation (6 atoms, 7×7×7 k-mesh, 5 steps): 11 s on 4 vCPUs (Intel Xeon).", "r²SCAN single point with band energies (6 atoms, 432 k-points, bands at 72 k-points): 16 s on 4 vCPUs (Intel Xeon).", "Together these used 4.6 vCPU-minutes."]}}